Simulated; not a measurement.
{"material": "amorphous Hf₀.₈Si₀.₂O₂ on GaAs", "family": "amorphous insulators on silicon, germanium and other cubic channels", "design": {"channel": "GaAs", "host": "Hf", "guest": "Si", "share": 0.2, "nitrogen": 0}, "what": "one periodic stack of amorphous Hf₀.₈Si₀.₂O₂ and GaAs(001), with two interfaces", "formula": "Ga48Hf36As40O102Si9", "method": "A stack is periodic, with two abrupt interfaces on GaAs(001), and has no native oxide, interlayer, hydrogen or fixed charge. Both of the channel's faces end in Ga. The insulator has just enough extra anions to take the electrons of the faces' cut bonds. The insulator was melted and quenched between the faces by the learned potential PET-MAD, with every mass set to 25 u, under restraints that keep the channel whole, its back bonds free of anions, the anions apart and the film unpolarised. Then r²SCAN relaxed it for up to about eight steps at one k-point, with the channel's inner planes held, and lined up the two sides by the potentials at their atoms. The insulator's edges are medians over 6 cells of the glass alone, which PET-MAD quenched and r²SCAN relaxed. They are from PBE0 with 1/ε∞ of exact exchange, in one snapshot of PET-MAD's zero-point and 300 K vibrations. The channel's edges are HSE06's at r²SCAN's lattice, with the valence edge raised as spin–orbit coupling raises r²SCAN's. The code is our DFT code, but for the channel's lattice and spin–orbit shift and the glass's ε∞, which are VASP's.", "check_against_measurements": {"summary": "This method failed its check, against internal photoemission from one group on 12 channels and photoemission from seven groups on silicon. Between channels, a change in the insulator's conduction edge over the channel's valence edge was 0.68 eV off (root mean square), where 0.5 was allowed and predicting no change gives 0.70. A change of insulator was 0.69 eV off for electrons, against 0.64, and 0.87 for holes, against 0.92. Without silica, both were about twice as far off as predicting no change. Against internal photoemission, the conduction edges of insulators other than silica lay 0.5 eV too low on silicon, on average, and 0.5 eV too high on germanium. Barriers for holes were 0.7 eV too high on average, and Al₂O₃'s and HfO₂'s on silicon 0.9 to 2.3 eV too high. Nine of the alloy channels weren't compared, SiGe among them. The channel's gap, which the barrier for electrons subtracts, is unchecked, as are the density, the permittivity and the bonds.", "properties": {}}, "caveats": ["The potential feels no long-range field, and it sets where the ions near the interface end up, and so the interface's dipole. Melting eight pairs again in r²SCAN moved their mean barriers by up to 0.7 eV, and the standard errors leave that out.", "A stack has a gap if r²SCAN gives it over 0.3 eV at its one k-point. The others are averaged in, and the mean is unsound if they are the majority.", "By our own rule, a cell is partly crystallised if its cations' strongest Bragg peak is over half a perfect crystal's. Glassy ones have 0.15 to 0.4 of it, and some lie between.", "The hybrid's gaps of these glasses can miss those of real films by about 2 eV either way. Silica's is 9.9 eV against a measured 8.9 (Afanas'ev and Stesmans, 2000)."], "this_stack": {"electron_barrier_ev": 2.278, "hole_barrier_ev": 3.088, "r2scan_gap_at_one_k_point_ev": 1.574}, "mean_of_all_stacks": {"electron_barrier_ev": 2.361, "hole_barrier_ev": 3.006, "percent_with_a_gap": 90.0}, "partly_crystallised": false, "strongest_bragg_peak_of_the_cations": 0.238, "mean_atom_of_the_channel_faces": {"bonds_to_insulator_anions": 2.0, "bonds_to_insulator_cations": 0.062, "bonds_along_the_face": 0.0, "share_with_under_four_bonds": 0.0}, "largest_force_left_ev_angstrom": 0.076, "quench_ps": 13.8, "structure_from_learned_potential": {"lattice_angstrom": [[11.336, 0.0, 0.0], [0.0, 11.336, 0.0], [0.0, 0.0, 32.178]], "sites_fractional": [["Ga", 0.0328, 0.0325, 0.4379], ["Ga", 0.2462, 0.2362, 0.4285], ["Ga", 0.9715, 0.4776, 0.4449], ["Ga", 0.2558, 0.7677, 0.4438], ["Ga", 0.4608, 0.9778, 0.4456], ["Ga", 0.7629, 0.272, 0.4337], ["Ga", 0.5009, 0.5394, 0.4556], ["Ga", 0.7388, 0.7186, 0.4462], ["As", 0.1198, 0.383, 0.3968], ["As", 0.3785, 0.1115, 0.3917], ["As", 0.1235, 0.8759, 0.3966], ["As", 0.3768, 0.6332, 0.4], ["As", 0.6099, 0.3892, 0.4016], ["As", 0.8787, 0.128, 0.3951], ["As", 0.6213, 0.8703, 0.4048], ["As", 0.868, 0.6148, 0.3972], ["Ga", 0.0021, 0.2543, 0.3516], ["Ga", 0.2471, 0.9951, 0.3502], ["Ga", 0.996, 0.7466, 0.3538], ["Ga", 0.251, 0.505, 0.3542], ["Ga", 0.5025, 0.2516, 0.3535], ["Ga", 0.7465, 0.9964, 0.3553], ["Ga", 0.5025, 0.753, 0.3545], ["Ga", 0.742, 0.497, 0.3528], ["As", 0.125, 0.125, 0.3083], ["As", 0.375, 0.375, 0.3083], ["As", 0.125, 0.625, 0.3083], ["As", 0.375, 0.875, 0.3083], ["As", 0.625, 0.125, 0.3083], ["As", 0.875, 0.375, 0.3083], ["As", 0.625, 0.625, 0.3083], ["As", 0.875, 0.875, 0.3083], ["Ga", 0.0, 0.0, 0.2642], ["Ga", 0.25, 0.25, 0.2642], ["Ga", 0.0, 0.5, 0.2642], ["Ga", 0.25, 0.75, 0.2642], ["Ga", 0.5, 0.0, 0.2642], ["Ga", 0.75, 0.25, 0.2642], ["Ga", 0.5, 0.5, 0.2642], ["Ga", 0.75, 0.75, 0.2642], ["As", 0.125, 0.375, 0.2202], ["As", 0.375, 0.125, 0.2202], ["As", 0.125, 0.875, 0.2202], ["As", 0.375, 0.625, 0.2202], ["As", 0.625, 0.375, 0.2202], ["As", 0.875, 0.125, 0.2202], ["As", 0.625, 0.875, 0.2202], ["As", 0.875, 0.625, 0.2202], ["Ga", 0.0, 0.25, 0.1761], ["Ga", 0.25, 0.0, 0.1761], ["Ga", 0.0, 0.75, 0.1761], ["Ga", 0.25, 0.5, 0.1761], ["Ga", 0.5, 0.25, 0.1761], ["Ga", 0.75, 0.0, 0.1761], ["Ga", 0.5, 0.75, 0.1761], ["Ga", 0.75, 0.5, 0.1761], ["As", 0.125, 0.125, 0.1321], ["As", 0.375, 0.375, 0.1321], ["As", 0.125, 0.625, 0.1321], ["As", 0.375, 0.875, 0.1321], ["As", 0.625, 0.125, 0.1321], ["As", 0.875, 0.375, 0.1321], ["As", 0.625, 0.625, 0.1321], ["As", 0.875, 0.875, 0.1321], ["Ga", 0.9949, 0.0073, 0.0908], ["Ga", 0.2533, 0.2468, 0.0879], ["Ga", 0.0028, 0.5046, 0.0886], ["Ga", 0.2468, 0.7509, 0.0892], ["Ga", 0.5034, 0.9979, 0.0874], ["Ga", 0.7465, 0.2529, 0.0886], ["Ga", 0.5009, 0.5021, 0.0865], ["Ga", 0.7477, 0.7483, 0.0865], ["As", 0.1265, 0.3755, 0.0459], ["As", 0.3873, 0.1291, 0.0424], ["As", 0.1244, 0.8885, 0.0493], ["As", 0.367, 0.6308, 0.0431], ["As", 0.6293, 0.3772, 0.0427], ["As", 0.8716, 0.1264, 0.0456], ["As", 0.6107, 0.8649, 0.0408], ["As", 0.8907, 0.638, 0.0432], ["Ga", 0.9732, 0.278, 0.006], ["Ga", 0.2489, 0.008, 0.0053], ["Ga", 0.99, 0.7997, 0.0007], ["Ga", 0.2702, 0.4779, 0.0027], ["Ga", 0.4997, 0.2628, 0.9956], ["Ga", 0.7531, 0.9872, 0.0055], ["Ga", 0.4496, 0.7719, 0.9933], ["Ga", 0.7674, 0.5034, 0.0051], ["O", 0.5984, 0.7212, 0.8688], ["O", 0.9142, 0.4766, 0.633], ["Hf", 0.3532, 0.2624, 0.8081], ["Hf", 0.9396, 0.2438, 0.7562], ["Hf", 0.2869, 0.3238, 0.6262], ["O", 0.1678, 0.273, 0.5856], ["O", 0.4519, 0.3521, 0.6631], ["Hf", 0.01, 0.0151, 0.5375], ["O", 0.7584, 0.8404, 0.805], ["Hf", 0.7162, 0.904, 0.6734], ["O", 0.4113, 0.7817, 0.8346], ["O", 0.32, 0.5301, 0.8768], ["O", 0.317, 0.7196, 0.565], ["Hf", 0.8553, 0.2497, 0.5214], ["O", 0.6872, 0.0445, 0.8327], ["O", 0.5435, 0.9704, 0.891], ["O", 0.0423, 0.6088, 0.7411], ["O", 0.4021, 0.3915, 0.9845], ["Hf", 0.09, 0.2772, 0.8428], ["O", 0.6817, 0.9354, 0.737], ["Hf", 0.4907, 0.1588, 0.6792], ["O", 0.0079, 0.5669, 0.9339], ["Hf", 0.8175, 0.4254, 0.8287], ["O", 0.3754, 0.9508, 0.5749], ["Hf", 0.9047, 0.8961, 0.9135], ["Si", 0.315, 0.7832, 0.7961], ["O", 0.1659, 0.4288, 0.7292], ["O", 0.9067, 0.2941, 0.8686], ["O", 0.742, 0.5551, 0.5822], ["O", 0.9923, 0.3795, 0.798], ["O", 0.975, 0.953, 0.4839], ["O", 0.6015, 0.1876, 0.7238], ["O", 0.0611, 0.6249, 0.8402], ["O", 0.8664, 0.8912, 0.977], ["O", 0.5064, 0.9776, 0.7934], ["O", 0.3778, 0.1853, 0.5454], ["O", 0.1551, 0.4141, 0.5266], ["Hf", 0.2075, 0.2268, 0.519], ["O", 0.6744, 0.4566, 0.6595], ["Hf", 0.1508, 0.5769, 0.8976], ["O", 0.5265, 0.5947, 0.5547], ["O", 0.6029, 0.0397, 0.6529], ["O", 0.3118, 0.2895, 0.4762], ["Hf", 0.3841, 0.3968, 0.9194], ["O", 0.2563, 0.6512, 0.7922], ["O", 0.1086, 0.209, 0.7472], ["Hf", 0.2476, 0.5703, 0.5291], ["O", 0.5125, 0.0748, 0.4846], ["O", 0.4762, 0.5823, 0.6396], ["Si", 0.581, 0.31, 0.8424], ["O", 0.1852, 0.7244, 0.4964], ["O", 0.2981, 0.8757, 0.9723], ["O", 0.6265, 0.6283, 0.4781], ["O", 0.8773, 0.3559, 0.4671], ["Hf", 0.9894, 0.7135, 0.5243], ["O", 0.2218, 0.3832, 0.8144], ["O", 0.9738, 0.6667, 0.6694], ["O", 0.814, 0.7446, 0.4975], ["O", 0.6414, 0.43, 0.8273], ["O", 0.0221, 0.1924, 0.5223], ["Hf", 0.7267, 0.0984, 0.6029], ["O", 0.2461, 0.5059, 0.9478], ["O", 0.1601, 0.8552, 0.7014], ["O", 0.2215, 0.9525, 0.8964], ["O", 0.3498, 0.4522, 0.5738], ["O", 0.7936, 0.2623, 0.7964], ["Hf", 0.6234, 0.1076, 0.9139], ["O", 0.0387, 0.2742, 0.9526], ["O", 0.2641, 0.2643, 0.923], ["Hf", 0.5841, 0.8882, 0.8379], ["O", 0.3735, 0.5487, 0.4907], ["O", 0.7703, 0.23, 0.6379], ["Hf", 0.8342, 0.1356, 0.8421], ["Hf", 0.6286, 0.0851, 0.7718], ["O", 0.7087, 0.2592, 0.5603], ["Hf", 0.4276, 0.6722, 0.8876], ["Hf", 0.3339, 0.8826, 0.6999], ["Si", 0.4173, 0.0862, 0.5798], ["O", 0.1895, 0.0434, 0.5349], ["O", 0.003, 0.1289, 0.8186], ["O", 0.3766, 0.8048, 0.7516], ["Hf", 0.7582, 0.3818, 0.6079], ["O", 0.0785, 0.5997, 0.5653], ["O", 0.9016, 0.3722, 0.5637], ["Hf", 0.8393, 0.6506, 0.6251], ["O", 0.2362, 0.1532, 0.8294], ["Hf", 0.9074, 0.7369, 0.829], ["Hf", 0.6847, 0.6102, 0.9078], ["Hf", 0.1352, 0.5307, 0.7878], ["Si", 0.2101, 0.2897, 0.7251], ["O", 0.83, 0.7543, 0.8897], ["Hf", 0.0275, 0.4897, 0.6859], ["O", 0.9969, 0.5791, 0.4867], ["O", 0.8015, 0.4861, 0.89], ["O", 0.0692, 0.8346, 0.9457], ["O", 0.1486, 0.4491, 0.6392], ["O", 0.5272, 0.3816, 0.5167], ["Si", 0.818, 0.9083, 0.7617], ["O", 0.8507, 0.0816, 0.5555], ["O", 0.447, 0.328, 0.8615], ["O", 0.6071, 0.7937, 0.5751], ["O", 0.3439, 0.8832, 0.475], ["O", 0.8377, 0.5888, 0.8107], ["O", 0.9533, 0.8305, 0.7762], ["Si", 0.4873, 0.4577, 0.5565], ["O", 0.2163, 0.8842, 0.8071], ["O", 0.1578, 0.0911, 0.9697], ["Hf", 0.4627, 0.7259, 0.6022], ["O", 0.8363, 0.0545, 0.7712], ["O", 0.7129, 0.606, 0.9665], ["Si", 0.2115, 0.8523, 0.931], ["O", 0.3877, 0.0446, 0.7054], ["O", 0.514, 0.237, 0.9389], ["O", 0.8174, 0.9723, 0.6321], ["O", 0.1439, 0.1374, 0.4579], ["O", 0.3372, 0.2733, 0.7479], ["O", 0.092, 0.4088, 0.885], ["O", 0.7191, 0.7384, 0.6559], ["O", 0.9324, 0.3615, 0.7125], ["O", 0.5284, 0.5228, 0.9087], ["Si", 0.5392, 0.4567, 0.6447], ["O", 0.5614, 0.0941, 0.5721], ["O", 0.4185, 0.8179, 0.6528], ["Hf", 0.2588, 0.8754, 0.534], ["O", 0.6699, 0.0773, 0.9705], ["O", 0.083, 0.8539, 0.5532], ["Hf", 0.0602, 0.428, 0.5812], ["O", 0.5617, 0.3993, 0.5965], ["O", 0.5348, 0.2248, 0.8044], ["O", 0.8678, 0.734, 0.5723], ["O", 0.866, 0.3873, 0.9805], ["O", 0.816, 0.0448, 0.9], ["Hf", 0.6903, 0.6785, 0.5407], ["Hf", 0.0172, 0.7752, 0.7175], ["O", 0.09, 0.1431, 0.8907], ["O", 0.2516, 0.7298, 0.9087], ["O", 0.6742, 0.2418, 0.873], ["O", 0.4824, 0.7359, 0.9414], ["Hf", 0.5615, 0.2045, 0.5186], ["O", 0.7144, 0.2032, 0.4836], ["O", 0.2278, 0.2528, 0.6775], ["Si", 0.1478, 0.1898, 0.934], ["Hf", 0.941, 0.4116, 0.9219], ["Hf", 0.1407, 0.9996, 0.8445], ["O", 0.8673, 0.8758, 0.7119], ["O", 0.9961, 0.8972, 0.86], ["O", 0.3834, 0.1556, 0.6229]]}, "structure_after_r2scan": {"lattice_angstrom": [[11.336, 0.0, 0.0], [0.0, 11.336, 0.0], [0.0, 0.0, 32.178]], "sites_fractional": [["Ga", 0.0293, 0.03, 0.4356], ["Ga", 0.2469, 0.2316, 0.4271], ["Ga", 0.9737, 0.4697, 0.4457], ["Ga", 0.2568, 0.759, 0.4412], ["Ga", 0.4589, 0.9686, 0.4431], ["Ga", 0.7617, 0.2688, 0.4317], ["Ga", 0.4983, 0.5289, 0.4546], ["Ga", 0.7384, 0.7111, 0.447], ["As", 0.1214, 0.38, 0.3967], ["As", 0.379, 0.1073, 0.3904], ["As", 0.1229, 0.8719, 0.3959], ["As", 0.3785, 0.628, 0.3986], ["As", 0.6088, 0.3863, 0.4008], ["As", 0.8772, 0.1266, 0.3932], ["As", 0.6233, 0.8644, 0.4045], ["As", 0.8702, 0.611, 0.3982], ["Ga", 0.002, 0.2537, 0.3513], ["Ga", 0.2448, 0.9927, 0.3499], ["Ga", 0.9946, 0.7445, 0.3539], ["Ga", 0.2504, 0.5032, 0.3538], ["Ga", 0.5014, 0.2496, 0.3531], ["Ga", 0.7447, 0.9939, 0.355], ["Ga", 0.5027, 0.7513, 0.354], ["Ga", 0.7422, 0.4967, 0.353], ["As", 0.125, 0.125, 0.3083], ["As", 0.375, 0.375, 0.3083], ["As", 0.125, 0.625, 0.3083], ["As", 0.375, 0.875, 0.3083], ["As", 0.625, 0.125, 0.3083], ["As", 0.875, 0.375, 0.3083], ["As", 0.625, 0.625, 0.3083], ["As", 0.875, 0.875, 0.3083], ["Ga", 0.0, 0.0, 0.2642], ["Ga", 0.25, 0.25, 0.2642], ["Ga", 0.0, 0.5, 0.2642], ["Ga", 0.25, 0.75, 0.2642], ["Ga", 0.5, 0.0, 0.2642], ["Ga", 0.75, 0.25, 0.2642], ["Ga", 0.5, 0.5, 0.2642], ["Ga", 0.75, 0.75, 0.2642], ["As", 0.125, 0.375, 0.2202], ["As", 0.375, 0.125, 0.2202], ["As", 0.125, 0.875, 0.2202], ["As", 0.375, 0.625, 0.2202], ["As", 0.625, 0.375, 0.2202], ["As", 0.875, 0.125, 0.2202], ["As", 0.625, 0.875, 0.2202], ["As", 0.875, 0.625, 0.2202], ["Ga", 0.0, 0.25, 0.1761], ["Ga", 0.25, 0.0, 0.1761], ["Ga", 0.0, 0.75, 0.1761], ["Ga", 0.25, 0.5, 0.1761], ["Ga", 0.5, 0.25, 0.1761], ["Ga", 0.75, 0.0, 0.1761], ["Ga", 0.5, 0.75, 0.1761], ["Ga", 0.75, 0.5, 0.1761], ["As", 0.125, 0.125, 0.1321], ["As", 0.375, 0.375, 0.1321], ["As", 0.125, 0.625, 0.1321], ["As", 0.375, 0.875, 0.1321], ["As", 0.625, 0.125, 0.1321], ["As", 0.875, 0.375, 0.1321], ["As", 0.625, 0.625, 0.1321], ["As", 0.875, 0.875, 0.1321], ["Ga", 0.9971, 0.0053, 0.0901], ["Ga", 0.2545, 0.2454, 0.0876], ["Ga", 0.0044, 0.5024, 0.0884], ["Ga", 0.2492, 0.7487, 0.0887], ["Ga", 0.5058, 0.9952, 0.0874], ["Ga", 0.7491, 0.2503, 0.0878], ["Ga", 0.502, 0.5011, 0.0861], ["Ga", 0.7499, 0.7458, 0.0868], ["As", 0.1286, 0.3744, 0.0446], ["As", 0.3899, 0.1267, 0.0421], ["As", 0.1269, 0.8855, 0.0479], ["As", 0.3691, 0.6288, 0.0414], ["As", 0.6323, 0.377, 0.0417], ["As", 0.8749, 0.1234, 0.0437], ["As", 0.6117, 0.8581, 0.041], ["As", 0.8928, 0.6356, 0.0427], ["Ga", 0.9777, 0.2757, 0.0041], ["Ga", 0.2534, 0.0048, 0.0045], ["Ga", 0.9935, 0.7935, 0.9996], ["Ga", 0.2723, 0.4757, 0.0005], ["Ga", 0.5016, 0.2609, 0.9956], ["Ga", 0.7572, 0.9772, 0.006], ["Ga", 0.4527, 0.7691, 0.991], ["Ga", 0.772, 0.5014, 0.0032], ["O", 0.6059, 0.7155, 0.8656], ["O", 0.9123, 0.4435, 0.631], ["Hf", 0.3632, 0.2483, 0.8073], ["Hf", 0.9487, 0.2056, 0.7562], ["Hf", 0.2883, 0.3092, 0.6243], ["O", 0.1685, 0.255, 0.5844], ["O", 0.4581, 0.3391, 0.662], ["Hf", 0.0032, 0.9997, 0.5343], ["O", 0.7679, 0.8242, 0.798], ["Hf", 0.7028, 0.8857, 0.6717], ["O", 0.4177, 0.7728, 0.8315], ["O", 0.3271, 0.5261, 0.8743], ["O", 0.3101, 0.7036, 0.5626], ["Hf", 0.8523, 0.2315, 0.5184], ["O", 0.7242, 0.0247, 0.8269], ["O", 0.5579, 0.9688, 0.8859], ["O", 0.0473, 0.5858, 0.738], ["O", 0.4017, 0.3855, 0.9824], ["Hf", 0.1003, 0.2715, 0.842], ["O", 0.6887, 0.9331, 0.7343], ["Hf", 0.4816, 0.1438, 0.6788], ["O", 0.0166, 0.5683, 0.9317], ["Hf", 0.8316, 0.4149, 0.8254], ["O", 0.3702, 0.9344, 0.5724], ["Hf", 0.9091, 0.8841, 0.9125], ["Si", 0.3185, 0.7717, 0.7942], ["O", 0.1724, 0.4082, 0.728], ["O", 0.9138, 0.292, 0.8688], ["O", 0.7358, 0.5282, 0.5766], ["O", 0.0035, 0.3677, 0.7977], ["O", 0.9599, 0.9551, 0.4798], ["O", 0.6, 0.1735, 0.7208], ["O", 0.0687, 0.619, 0.8369], ["O", 0.8684, 0.8808, 0.9758], ["O", 0.526, 0.978, 0.7915], ["O", 0.3744, 0.1663, 0.5428], ["O", 0.1493, 0.3952, 0.5249], ["Hf", 0.2048, 0.211, 0.5172], ["O", 0.6794, 0.4616, 0.6528], ["Hf", 0.1581, 0.5739, 0.8945], ["O", 0.5189, 0.5796, 0.5528], ["O", 0.5927, 0.0235, 0.651], ["O", 0.313, 0.2759, 0.4756], ["Hf", 0.3898, 0.3928, 0.9174], ["O", 0.2613, 0.6393, 0.7888], ["O", 0.1212, 0.1866, 0.7467], ["Hf", 0.2399, 0.5546, 0.5255], ["O", 0.5163, 0.0618, 0.4818], ["O", 0.469, 0.5665, 0.6367], ["Si", 0.5913, 0.2979, 0.8419], ["O", 0.1925, 0.7105, 0.4927], ["O", 0.3031, 0.8722, 0.9707], ["O", 0.6228, 0.6205, 0.4765], ["O", 0.8775, 0.3467, 0.4655], ["Hf", 0.9777, 0.6899, 0.5306], ["O", 0.2345, 0.3712, 0.8127], ["O", 0.9532, 0.6331, 0.6693], ["O", 0.8123, 0.7288, 0.4994], ["O", 0.6554, 0.4153, 0.8264], ["O", 0.0192, 0.1763, 0.5202], ["Hf", 0.7193, 0.0778, 0.6014], ["O", 0.2518, 0.5009, 0.9449], ["O", 0.1552, 0.8256, 0.6949], ["O", 0.2272, 0.9471, 0.8946], ["O", 0.3448, 0.4344, 0.5717], ["O", 0.8036, 0.2396, 0.7963], ["Hf", 0.6239, 0.1004, 0.9164], ["O", 0.0465, 0.2731, 0.9507], ["O", 0.2655, 0.2606, 0.9158], ["Hf", 0.6011, 0.8827, 0.8339], ["O", 0.3683, 0.5296, 0.4881], ["O", 0.7573, 0.2124, 0.6356], ["Hf", 0.8473, 0.1294, 0.8495], ["Hf", 0.6505, 0.0859, 0.7695], ["O", 0.7044, 0.2409, 0.5567], ["Hf", 0.4353, 0.6686, 0.8853], ["Hf", 0.3264, 0.8658, 0.6973], ["Si", 0.4151, 0.0689, 0.5776], ["O", 0.1839, 0.024, 0.5307], ["O", 0.0061, 0.1224, 0.8174], ["O", 0.3776, 0.7981, 0.7496], ["Hf", 0.7569, 0.3593, 0.6029], ["O", 0.08, 0.5784, 0.5666], ["O", 0.8995, 0.3523, 0.5603], ["Hf", 0.8115, 0.6135, 0.6293], ["O", 0.243, 0.1417, 0.8282], ["Hf", 0.9155, 0.7284, 0.825], ["Hf", 0.6934, 0.6033, 0.9039], ["Hf", 0.1423, 0.5152, 0.7852], ["Si", 0.2193, 0.2702, 0.7246], ["O", 0.8357, 0.746, 0.8857], ["Hf", 0.0243, 0.4606, 0.6854], ["O", 0.0055, 0.5684, 0.4879], ["O", 0.8137, 0.4836, 0.886], ["O", 0.0746, 0.8315, 0.9438], ["O", 0.1466, 0.426, 0.6387], ["O", 0.5245, 0.3686, 0.5147], ["Si", 0.8271, 0.894, 0.7552], ["O", 0.8457, 0.0657, 0.554], ["O", 0.4575, 0.319, 0.8602], ["O", 0.5983, 0.7797, 0.573], ["O", 0.3441, 0.874, 0.4722], ["O", 0.8487, 0.5786, 0.8066], ["O", 0.9647, 0.8179, 0.7712], ["Si", 0.4821, 0.4422, 0.5548], ["O", 0.219, 0.8715, 0.8064], ["O", 0.1693, 0.0897, 0.9673], ["Hf", 0.4548, 0.7121, 0.6001], ["O", 0.8639, 0.0398, 0.7556], ["O", 0.7239, 0.6001, 0.9623], ["Si", 0.2171, 0.848, 0.9297], ["O", 0.3757, 0.0285, 0.7025], ["O", 0.5169, 0.2334, 0.9386], ["O", 0.8059, 0.9505, 0.6304], ["O", 0.1422, 0.1324, 0.4549], ["O", 0.3479, 0.2555, 0.7471], ["O", 0.0969, 0.4075, 0.8822], ["O", 0.6958, 0.7202, 0.6539], ["O", 0.9396, 0.3296, 0.7123], ["O", 0.5352, 0.518, 0.9065], ["Si", 0.5392, 0.4452, 0.6421], ["O", 0.5585, 0.0751, 0.5688], ["O", 0.416, 0.8037, 0.6511], ["Hf", 0.2552, 0.8584, 0.5307], ["O", 0.6646, 0.0634, 0.9724], ["O", 0.0734, 0.8346, 0.5476], ["Hf", 0.0572, 0.407, 0.581], ["O", 0.5573, 0.3825, 0.5945], ["O", 0.5472, 0.2147, 0.8033], ["O", 0.8574, 0.7037, 0.5776], ["O", 0.8708, 0.3847, 0.9785], ["O", 0.818, 0.0355, 0.9038], ["Hf", 0.6833, 0.6621, 0.5404], ["Hf", 0.0136, 0.7475, 0.7135], ["O", 0.0884, 0.1353, 0.8894], ["O", 0.2576, 0.7262, 0.907], ["O", 0.681, 0.2236, 0.8726], ["O", 0.4886, 0.7353, 0.9389], ["Hf", 0.5579, 0.1916, 0.5164], ["O", 0.71, 0.1959, 0.4799], ["O", 0.2411, 0.2349, 0.6769], ["Si", 0.1523, 0.1861, 0.9315], ["Hf", 0.9487, 0.4132, 0.9208], ["Hf", 0.1463, 0.9908, 0.8427], ["O", 0.858, 0.8379, 0.7074], ["O", 0.996, 0.8963, 0.858], ["O", 0.3854, 0.1417, 0.6203]]}, "definitions": "The barrier for holes is the channel's valence edge less the insulator's, and that for electrons is the insulator's conduction edge less the channel's. By our own rule, the glass's valence edge passes over one filled level for every 20 anions, which in oxides usually puts it 0.2 to 0.7 eV under the highest, and with nitrogen can put it further. Its conduction edge passes over up to as many empty levels that are spread over fewer than ten atoms.", "run_times": ["r²SCAN and HSE06 on the channel's crystal in our DFT code (8 atoms): 46 s on 16 vCPUs (Intel Xeon).", "melt, quench and vibrations of the glass with PET-MAD, 6 runs (105 atoms): 2,193 to 2,435 s each on 4 vCPUs (AMD EPYC).", "r²SCAN relaxation of the glass in our DFT code, 6 runs (105 atoms): 224 to 977 s each on 16 vCPUs (AMD EPYC, Intel Xeon).", "levels of the glass in our DFT code, once with HSE06 and twice with dielectric-dependent PBE0, 6 runs (105 atoms): 405 to 776 s each on 16 vCPUs (AMD EPYC, Intel Xeon).", "melt and quench of the insulator on the channel with PET-MAD, 10 runs (235 atoms): 507 to 1,144 s each on 16 vCPUs (AMD EPYC, Intel Xeon).", "r²SCAN relaxation of the stack in our DFT code, 10 runs (235 atoms): 318 to 927 s each on 16 vCPUs (AMD EPYC, Intel Xeon)."]}